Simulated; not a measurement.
{"formula": "ScPd4Sn", "space_group": "C2/m", "property": "orbital make-up of the electronic states", "method": {"name": "r²SCAN, with Löwdin's projections of the states", "program": "our DFT code", "known_error": "In our tests on 61 crystals, our DFT code and VASP agreed within 0.05 eV on a centre and 1 point on a share nine times in ten, but another choice of orbitals often changes a share by 10 to 60% of itself, and typically moves a centre by 0.1 eV, or by 0.3 for an early metal's d and 0.7 for a metal's p."}, "notes": ["Our DFT code projects the states on free atoms' orbitals, made orthogonal by Löwdin's method, and our own script averages over energy, so counts and shares are approximate.", "A shell's centre is the mean energy of the middle 80% of its filled states, over all its element's atoms, and its marks are the means around their 10% and 90% points. Its count includes its share of the bonds, so a formally empty shell has one too.", "Energies are from the Fermi level, and states are counted down to −12 eV, or −17 for Sc 3d, Sn 5s and Sn 5p. A shell may have gaps between its marks, so its centre is a mean and needn't be a level. Weight in a distant band can pull a mark far out, and the centre too.", "Densities of states are of both spins, and are converged to about 5%, except beside narrow peaks and in dips. Those at the Fermi level are averaged over about 0.1 eV, so beside a steep edge they take in its tail.", "The rest of the states lies in shells that aren't named, such as most elements' outer s, or in no orbital, as between the atoms. Most metals' empty p shells aren't projected on, so their neighbours' counts and shares take in part of that weight.", "The d shell of Sc is wide enough to take in part of the neighbours' states, so its weight in the filled states and at the Fermi level can be too high.", "These states are calculated without spin–orbit coupling, which would split Sn 5p."], "structure": {"cell": {"a": 4.69, "b": 8.999, "c": 4.735, "beta": 97.8}, "sites": [["Sc", "2a", 0, 0, 0], ["Pd", "4g", 0, 0.3385, 0], ["Pd", "4h", 0, 0.1622, 0.5], ["Sn", "2d", 0, 0.5, 0.5]], "relaxed_in": "r²SCAN", "starting_structure": "a calculated one from the Alexandria database"}, "values": {"filled_shells": {"Sc 3d": {"electrons_per_atom": 1.7, "centre_eV": -2.77, "lower_mark_eV": -5.1, "upper_mark_eV": -0.4}, "Pd 4d": {"electrons_per_atom": 9.4, "centre_eV": -2.97, "lower_mark_eV": -4.6, "upper_mark_eV": -1.4}, "Sn 5s": {"electrons_per_atom": 1.3, "centre_eV": -8.28, "lower_mark_eV": -9.3, "upper_mark_eV": -2.3}, "Sn 5p": {"electrons_per_atom": 2.8, "centre_eV": -3.75, "lower_mark_eV": -5.6, "upper_mark_eV": -0.6}}, "states_at_the_fermi_level_per_eV_per_atom": 0.48, "mean_states_per_eV_per_atom_in_ranges_from_the_fermi_level": {"−1.5 to 0 eV": 0.72, "−0.3 to 0 eV": 0.45, "0 to 0.3 eV": 0.43, "0 to 1.5 eV": 0.39}, "shares_at_the_fermi_level_percent": {"Pd 4d": 34, "Sc 3d": 23, "Sn 5p": 19, "Sn 5s": 3, "the rest": 21}, "states_at_the_fermi_level_per_eV_per_atom_of_its_element": {"Sc 3d": 0.67, "Pd 4d": 0.25, "Sn 5s": 0.083, "Sn 5p": 0.55}}, "ground_state": {"method": "r²SCAN", "program": "our DFT code", "energy_above_hull_meV_per_atom": 49, "magnetic_order": "none"}, "notes_on_the_results": {"notes": ["Within 1.5 eV of the Fermi level the density of states, per eV and atom and averaged over about 0.1 eV, is highest (1.71) at the lower end of that range. Within 1.5 eV of the Fermi level it is lowest (0.18) at +1.45 eV."]}, "run_times": {"this_property": ["Our DFT code, r²SCAN single point with density of states (6 atoms, 648 k-points, 3,584-point k-mesh for the density of states): 26 s on 16 vCPUs (AMD EPYC)."]}}